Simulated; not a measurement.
{"formula": "C23H29O4P", "space_group": "P1", "property": "effective masses", "method": {"name": "r²SCAN+rVV10 without spin–orbit coupling or phonons, as the bare bands' conductivity masses, averaged over each edge's carriers at 300 K", "program": "The DFT code and BoltzTraP2 26.3.1"}, "notes": ["A carrier's mass is the harmonic mean over directions.", "The distance to the next band is the least at one k-point, among the states within 0.1 eV of the edge.", "A density-of-states mass gives the effective density of states at 300 K, and can lie under the conductivity mass where a band isn't parabolic.", "Values are capped at 50 mₑ. A heavier mass is only rough, and the interpolation's noise can make it far too light.", "Coordinates of k are in the reciprocal axes of the conventional cell.", "The remaining notes are on the crystal's structure and ground state.", "In a crystal of molecules, the gap in r²SCAN+rVV10 was typically 35 to 45% narrower than by G₀W₀ in our tests."], "caution": "Some of these results are doubtful; see the notes after them.", "structure": {"cell": {"a": 5.806, "b": 8.389, "c": 11.076, "alpha": 82.79, "beta": 86.83, "gamma": 80.71}, "sites": [["C", "1a", 0, 0, 0], ["C", "1a", -0.0119, 0.2299, 0.3452], ["C", "1a", 0.0142, 0.9907, 0.7828], ["C", "1a", 0.0358, 0.0772, 0.4345], ["C", "1a", 0.1059, 0.0324, 0.8858], ["C", "1a", 0.1813, 0.5055, 0.9767], ["C", "1a", 0.1939, 0.2907, 0.2827], ["C", "1a", 0.317, 0.4367, 0.0898], ["C", "1a", 0.3116, 0.5222, 0.6314], ["C", "1a", 0.376, 0.6746, 0.631], ["C", "1a", 0.4017, 0.5709, 0.1475], ["C", "1a", 0.4518, 0.3845, 0.6856], ["C", "1a", 0.5147, 0.3032, 0.061], ["C", "1a", 0.5818, 0.6903, 0.6844], ["C", "1a", 0.6557, 0.4003, 0.7408], ["C", "1a", 0.7093, 0.8827, 0.9091], ["C", "1a", 0.7213, 0.5525, 0.7404], ["C", "1a", 0.7884, 0.7043, 0.3511], ["C", "1a", 0.8025, 0.9237, 0.0117], ["C", "1a", 0.8138, 0.917, 0.794], ["C", "1a", 0.875, 0.9537, 0.4393], ["C", "1a", 0.9523, 0.8285, 0.3517], ["C", "1a", 0.9563, 0.2357, 0.4815], ["H", "1a", 0.0317, 0.595, -0.001], ["H", "1a", 0.0707, 0.0352, 0.0796], ["H", "1a", 0.0861, 0.2868, 0.5241], ["H", "1a", 0.1, 0.0159, 0.6948], ["H", "1a", 0.1286, 0.7672, 0.3747], ["H", "1a", 0.1188, 0.408, 0.9372], ["H", "1a", 0.1519, 0.5121, 0.5886], ["H", "1a", 0.2196, 0.0293, 0.4459], ["H", "1a", 0.2607, 0.0907, 0.8757], ["H", "1a", 0.2561, 0.6669, 0.1636], ["H", "1a", 0.2934, 0.5643, 0.9085], ["H", "1a", 0.2675, 0.782, 0.5892], ["H", "1a", 0.4469, 0.2083, 0.0212], ["H", "1a", 0.4074, 0.2643, 0.6825], ["H", "1a", 0.4854, 0.5238, 0.2329], ["H", "1a", 0.5291, 0.6238, 0.0851], ["H", "1a", 0.5541, 0.8246, 0.9181], ["H", "1a", 0.6096, 0.2488, 0.1417], ["H", "1a", 0.6364, 0.3544, -0.0057], ["H", "1a", 0.6114, 0.7642, 0.3289], ["H", "1a", 0.6957, 0.0145, 0.4235], ["H", "1a", 0.7198, 0.8971, 0.1006], ["H", "1a", 0.7777, 0.6322, 0.4399], ["H", "1a", 0.765, 0.2927, 0.7829], ["H", "1a", 0.7771, 0.2618, 0.5151], ["H", "1a", 0.8477, 0.6205, 0.2839], ["H", "1a", 0.8297, 0.2496, 0.2946], ["H", "1a", 0.8818, 0.5641, 0.7819], ["H", "1a", 0.9676, 0.8955, 0.261], ["P", "1a", 0.6719, 0.8867, 0.6604], ["O", "1a", 0.1393, 0.3664, 0.1713], ["O", "1a", 0.3849, 0.2735, 0.3266], ["O", "1a", 0.4776, 0.0181, 0.6227], ["O", "1a", 0.8818, 0.8661, 0.5621]], "relaxed_in": "r²SCAN+rVV10", "starting_structure": "a measured one from the Crystallography Open Database"}, "values": {"electron_mass_mₑ": 14, "electron_masses_by_direction_mₑ": {"at 14° from b": 8.4, "at 14° from the normal to the bc plane": 12, "normal to the ab plane": "over 50"}, "electron_density_of_states_mass_mₑ": 10, "effective_density_of_conduction_states_at_300_K_per_cm3": 8.1e+20, "conduction_bottom_at": "zone-boundary point k = (0, 0.5, 0)", "distance_to_the_next_conduction_band_eV": 0.23, "hole_mass_mₑ": 18, "hole_masses_by_direction_mₑ": {"at 4° from a": 7.3, "at 9° from [01−1]": 44, "at 22° from [011]": "over 50"}, "hole_density_of_states_mass_mₑ": 11, "effective_density_of_valence_states_at_300_K_per_cm3": 9.1e+20, "valence_top_at": "zone-boundary point k = (0, 0.5, 0.5)", "distance_to_the_next_valence_band_eV": 0.02}, "ground_state": {"method": "r²SCAN+rVV10", "program": "dft", "energy_above_hull_meV_per_atom": 155, "magnetic_order": "none"}, "notes_on_the_results": {"notes": ["Electrons, whose edge lies at the zone-boundary point k = (0, 0.5, 0): 8.40 mₑ at 14° from b, 11.6 at 14° from the normal to the bc plane and 78 normal to the ab plane, with a harmonic mean of 13.7. Their density-of-states mass, with all bands and valleys, is 10.1 mₑ. At the edge's own wavevector, the next band lies 0.38 eV higher. Among the states within 0.1 eV of the edge, that vertical distance falls to about 0.23 eV.", "Holes, whose edge lies at the zone-boundary point k = (0, 0.5, 0.5): 7.33 mₑ at 4° from a, 44.5 at 9° from [01−1] and 180 at 22° from [011], with a harmonic mean of 18.2. Their density-of-states mass, with all bands and valleys, is 11.0 mₑ. At the edge's own wavevector, the next band lies 0.16 eV lower. Among the states within 0.1 eV of the edge, that vertical distance falls to about 0.02 eV.", "HSE06 puts the valence top at zone-boundary point k = (0.5, 0.5, 0.5), so the holes' masses may differ from these.", "The remaining notes are on the crystal's structure and ground state.", "Its volume ends 5% smaller than in the measured structure from which it began. The calculation leaves out thermal and zero-point expansion."], "on_the_method": {"known_error": "We have no test on crystals of molecules or on bands as narrow as its electrons' and holes', whose masses depend strongly on the functional, and whose real carriers often hop as small polarons."}}, "run_times": {"this_property": ["r²SCAN+rVV10 single point with band energies, 4 runs (57 atoms, 24 k-points): from 30 s (bands at 53 k-points) to 79 s (bands at 320 k-points) on 16 vCPUs, summing to 3.9 min.", "BoltzTraP2, band interpolation and Boltzmann transport (57 atoms, 8 bands, 309 irreducible k-points): 4 s on 4 vCPUs (AMD EPYC).", "Together these used 63 vCPU-minutes."]}}